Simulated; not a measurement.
{"formula": "Y2Ti2O7", "space_group": "Fd-3m", "property": "electric field gradients and quadrupole couplings", "method": {"name": "r²SCAN", "program": "dft", "known_error": "In our tests on 74 crystals, 83 quadrupole couplings of various elements lay typically 10% from the measured ones, and within 25% four times in five, though small ones can be far off."}, "notes": ["The gradients are for atoms at rest. Vzz is the tensor's principal value of largest size. A coupling is the size of eQVzz/h, for the isotope's tabulated quadrupole moment Q (Stone, IAEA, INDC(NDS)-0833, 2021). A site's number counts its element's sites in the structure's order.", "The remaining notes are on the crystal's structure and ground state.", "A real form can lie above another if it is made at high pressure or temperature. DFT can also misrank two forms, as r²SCAN puts rutile above anatase, and hcp Co above bcc.", "In a wide-gap oxide of Ti, V, Nb, Ta, Mo or W, the gap in r²SCAN is typically 0 to 15% below the measured edge of absorption, by our tests."], "caution": "Some of these results are doubtful; see the notes after them.", "values": {"sites": {"Y": {"Vzz_1e21_V_per_m2": -13.3, "asymmetry": 0.0}, "Ti": {"Vzz_1e21_V_per_m2": 4.35, "asymmetry": 0.0, "Vzz_axis": "along ⟨111⟩", "isotope": "49Ti", "quadrupole_coupling_size_MHz": 26.0, "highest_NQR_line_MHz": 5.57}, "O1": {"Vzz_1e21_V_per_m2": 0.0}, "O2": {"Vzz_1e21_V_per_m2": 1.1, "asymmetry": 0.92, "isotope": "17O", "quadrupole_coupling_size_MHz": 0.68, "highest_NQR_line_MHz": 0.182}}}, "structure": {"origin_choice": 2, "cell": {"a": 10.095}, "sites": [["Y", "16c", 0, 0, 0], ["Ti", "16d", 0.5, 0.5, 0.5], ["O", "8a", 0.125, 0.125, 0.125], ["O", "48f", 0.4204, 0.125, 0.125]], "relaxed_in": "r²SCAN", "starting_structure": "a measured one from the Crystallography Open Database"}, "ground_state": {"method": "r²SCAN", "program": "dft", "energy_above_hull_meV_per_atom": 9, "magnetic_order": "none"}, "notes_on_the_results": {"notes": ["Where the asymmetry is near 1, Vzz's sign and axis say little.", "The remaining notes are on the crystal's structure and ground state.", "The crystal lies 9 meV per atom above another structure of this formula, one built by analogy with a form of Nd₂Ti₂O₇, in space group P2_1."]}, "run_times": {"this_property": ["r²SCAN single point with electric field gradients (22 atoms, 6×6×6 k-mesh): 6 s on 4 vCPUs (AMD EPYC)."]}}